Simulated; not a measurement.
{"formula": "Cd2Ga3CrO8", "space_group": "R-3m", "property": "relaxed structure and formation energy", "method": {"name": "r²SCAN+U (U = 1 eV on Cr)", "program": "dft", "known_error": "On oxides and halides with a U in our tests, it missed measured formation enthalpies by 0.03 eV per atom and volumes by 1% on average. Its competing phases and elements may have used any of our builds. Put on one zero, their energies agreed within 0.13 meV per atom in nine of ten, but about one magnetic run in fifty ended in another state."}, "notes": ["A learned potential took the relaxation's first steps, and DFT finished it. No distortion of lower symmetry was looked for, except any that an order of spins or orbitals brings, so the crystal may be unstable against one.", "The hull is built from a list of measured and predicted phases of these elements, in the same method. Most of those were relaxed by a learned potential and then loosely by DFT, which in a few left the potential's cell as it was.", "The energies of the metals with a U, and of O₂, F₂ and Cl₂, each have a shift that is fitted to measured formation enthalpies.", "A label such as O1 counts that element's sites, in the structure's order.", "The formation energy is relative to hcp Cd, α-Ga, Cr's fitted energy and O₂'s fitted energy.", "Our list of phases has no other structure of this formula, so none was compared.", "Its gap is called direct or indirect in the zone of the magnetic cell, which is twice as large as the crystal's primitive cell and folds its bands.", "In our tests on oxides, the gap in r²SCAN with a U missed measured ones by 0.5 eV on average, and was about as often too wide as too narrow.", "r²SCAN+U can choose the wrong magnetic order, or give one to a crystal that really has none."], "values": {"formation_energy_eV_per_atom": -1.989, "energy_above_hull_meV_per_atom": 0, "band_gap_eV": 2.04, "gap_is_direct": false, "least_direct_gap_eV": 2.18, "density_g_per_cm3": 6.37, "volume_Å3_per_atom": 11.43, "magnetic_order": "antiferromagnetic", "kind_of_order_is_decided_in_this_method": true, "net_moment_μB_per_formula_unit": 0.0, "dimensions_of_bonding": 3, "is_polar": false, "nearest_neighbours_Å": {"Ga–O": 2.01, "Cr–O": 2.02, "Cd–O": 2.14}, "neighbours": {"Cd": "4 O at 2.14 Å [CdO₄ tetrahedron]", "Ga": "6 O at 2.01 Å [GaO₆ octahedron, angles 81 to 99°]", "Cr": "6 O at 2.02 Å [CrO₆ octahedron, angles 80 to 100°]", "O1": "3 Ga at 2.01 Å and 1 Cd at 2.14 Å", "O2": "2 Ga at 2.01 Å, 1 Cr at 2.02 Å and 1 Cd at 2.14 Å"}, "shortest_distances_of_other_pairs_Å": {"Ga–Ga": 3.04, "Ga–Cr": 3.05, "Cd–Cr": 3.56, "Cd–Ga": 3.58, "Cd–Cd": 3.72}, "lowest_mixture_of_other_formulas": [{"formula": "CdGa2O4", "space_group": "Fd-3m", "share_of_atoms": 0.75, "formation_energy_eV_per_atom": -1.947, "structure_is_from": "the Materials Project"}, {"formula": "CdCr2O4", "space_group": "Fd-3m", "share_of_atoms": 0.25, "formation_energy_eV_per_atom": -2.118, "structure_is_from": "the Materials Project"}], "energy_above_that_mixture_meV_per_atom": 0}, "structure": {"cell": {"a": 6.079, "c": 14.996}, "sites": [["Cd", "6c", 0, 0, 0.3744], ["Ga", "9d", 0.5, 0, 0.5], ["Cr", "3a", 0, 0, 0], ["O", "6c", 0, 0, 0.232], ["O", "18h", 0.1425, 0.8575, 0.0899]], "relaxed_in": "r²SCAN+U (U = 1 eV on Cr)", "before_relaxation": {"source": "a calculated one, made by putting other elements into a structure from the Materials Project or the Crystallography Open Database and relaxing it with the learned potential PET-OMat", "space_group": "R-3m", "cell": {"a": 6.181, "c": 15.23}, "sites": [["Cd", "6c", 0, 0, 0.3749], ["Ga", "9d", 0.5, 0, 0.5], ["Cr", "3a", 0, 0, 0], ["O", "6c", 0, 0, 0.2322], ["O", "18h", 0.1425, 0.8575, 0.0898]]}}, "notes_on_the_results": {"notes": ["Through its 4 O, Cd shares corners with 9 Ga and 3 Cr. Through its 6 O, Ga shares edges with 4 Ga and 2 Cr, and corners with 6 Cd. Through its 6 O, Cr shares edges with 6 Ga, and corners with 6 Cd.", "Occupations of the d shells' natural orbitals, out of 1 for each spin, with U = 1 eV on Cr: Cr, majority 0.99 × 2, 0.98, 0.31 × 2 and minority 0.23 × 2, 0.08, 0.07 × 2."]}, "run_times": {"relaxation_and_ground_state": ["r²SCAN+U single point, 4 runs (spin-polarised): from 12 s (14 atoms, 4×4×4 k-mesh) to 24 s (14 atoms, 6×6×6 k-mesh) on 4 vCPUs (Intel Xeon), summing to 75 s.", "r²SCAN+U single point, 3 runs (28 atoms, spin-polarised): from 5 s (32 k-points, light settings) to 15 s (108 k-points) on 16 vCPUs, summing to 34 s.", "r²SCAN+U relaxation (14 atoms, 4×4×4 k-mesh, spin-polarised, 6 steps): 13 s on 16 vCPUs (Intel Xeon).", "r²SCAN+U single point (14 atoms, 4×4×4 k-mesh, light settings): 9 s on 4 vCPUs (Intel Xeon).", "r²SCAN+U single point with band energies, 2 runs (28 atoms, 108 k-points, spin-polarised): 15 s (bands at 17 k-points) and 30 s (bands at 40 k-points) on 16 vCPUs (Intel Xeon).", "Together these used 30 vCPU-minutes."]}}